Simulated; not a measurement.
{"formula": "Rb2SrThS4", "space_group": "P2/m", "property": "point defect", "of": {"defect": "Y on Th's site"}, "method": {"name": "r²SCAN+rVV10 supercell at one k-point, searched from several starting structures in PBEsol, corrected for its size, and set against HSE06's band edges", "program": "VASP 6.6.1, with our DFT code for the band edges and the permittivity, and pydefect 0.10.1 for the correction", "known_error": "Twenty-four acceptors' levels were 0.26 eV from measured ones on average, and mostly too deep, and localised holes were up to 0.8 eV too deep; formation energies were 0.5 eV off for Schottky and Frenkel pairs, nearly all in halides, and a like calculation of neutral oxygen vacancies was 0.8 eV off."}, "notes": ["Charges from +1 to −1 were calculated, in a supercell of 48 atoms whose images lie 11.3 Å apart. There, at one mean-value k-point, away from Γ, VASP relaxed eleven defect structures with PBEsol, and then, with r²SCAN+rVV10, the best at each charge that the defect held. A relaxation stops, often at its first step in the second functional, once it is predicted to gain under 4 meV more in the first or 8 meV in the second, and that gain is counted. One that runs out of steps may have up to 50 meV left. The size correction (after Kumagai and Oba) uses a static permittivity of 7.2 to 12.3 by axis.", "The remaining notes are on the crystal's structure and ground state.", "The gap in r²SCAN+rVV10 is typically 20 to 30% too narrow, by our tests."], "caution": "Some of these results are doubtful; see the notes after them.", "values": {"host_band_gap_eV": 3.2, "stable_charges": [1, 0, -1], "transition_levels": [{"charges": "+1/0", "above_valence_band_eV": null, "below_conduction_band_eV": null}, {"charges": "0/-1", "above_valence_band_eV": 0.87, "below_conduction_band_eV": 2.34, "kind": "hole localised at the defect"}], "formation_energy_with_fermi_level_at_valence_band_top_eV": {"+1": 0.69, "0": 0.88, "-1": 1.75}, "formation_energy_with_fermi_level_in_mid_gap_eV": 0.15, "growth_for_these_energies": {"favours_the_defect": "most", "chemical_potentials_from_elements_at_0_K_eV": {"Y": -6.05, "Th": -6.84}, "in_equilibrium_with": ["solid Rb₂ThS₃ from Alexandria", "solid Rb₂S₂ from the Materials Project", "solid RbYS₂ from the Materials Project"]}, "unpaired_electrons": {"+1": 0, "0": 1, "-1": 0}, "capture_of_a_carrier": {"charge_before": 0, "captures": "electron", "zero_phonon_line_eV": 2.34, "relaxation_energy_eV": 0.63, "mean_phonon_energy_meV": 22, "huang_rhys_factor": 28.2, "classical_barrier_to_nonradiative_capture_eV": 1.16, "emission_peak_if_radiative_eV": 1.71, "emission_width_at_300_K_eV": 0.44}}, "structure": {"cell": {"a": 7.405, "b": 4.277, "c": 7.987, "beta": 107.87}, "sites": [["Rb", "1a", 0, 0, 0], ["Rb", "1e", 0.5, 0.5, 0], ["Sr", "1f", 0, 0.5, 0.5], ["Th", "1g", 0.5, 0, 0.5], ["S", "2m", 0.2556, 0, 0.701], ["S", "2n", 0.2831, 0.5, 0.3007]], "relaxed_in": "r²SCAN+rVV10", "starting_structure": "a calculated one from the Alexandria database"}, "ground_state": {"method": "r²SCAN+rVV10", "program": "our DFT code", "energy_above_hull_meV_per_atom": 1, "magnetic_order": "none"}, "notes_on_the_results": {"notes": ["Aligned by the mean electrostatic potential, HSE06's valence-band top lies 0.37 eV below r²SCAN+rVV10's, and its conduction-band bottom 0.17 eV above r²SCAN+rVV10's, whose gap is 2.66 eV with the supercell's settings. These values leave out spin–orbit coupling, which hardly changes the ground state's gap. Unless it is said below, a deep level stays put while those edges move, so its depth changes by that edge's shift.", "The level (+1/0) isn't settled, since if the localised hole comes out too deep, it comes out too near the valence band. The crossing (+1/−1) doesn't depend on that, and lies 0.53 eV above the valence-band top. At the level (0/−1) the hole is localised on a single S (one with 3 Rb, 2 Sr and 1 Y neighbours). Its energy is taken from the orbital that it empties, in the distorted cell with that orbital filled, since r²SCAN would spread it out, and moves with the valence-band top from r²SCAN to HSE06.", "At a charge of −1, it has 6 S at 2.75 to 2.85 Å, where Th had 6 S at 2.76 to 2.85 Å. At a charge of +1, it has 6 S at 2.59 to 2.86 Å, where Th had 6 S at 2.76 to 2.85 Å, and lies 0.5 Å off the site, and 2 S atoms have moved 0.8 to 1.0 Å off their sites, and two S have formed a bond of 2.14 Å. At a charge of 0 the defect has the localised hole. 74% of its orbital is on one S. The S's bond to Y, of 2.75 Å, lengthens by 0.17 Å, its 2 bonds to Sr, of 2.93 Å, lengthen by 0.16 Å, and its 3 bonds to Rb, of 3.27 to 3.48 Å, lengthen by between 0.04 and 0.07 Å.", "These energies put the crystal 1 meV per atom above its competing phases of other formulas, which is within the functional's error, so it is taken as level with them, which narrows the chemical potentials' range or fixes them.", "At a charge of 0 the defect can capture an electron from the conduction-band bottom, which frees 2.34 eV. The atoms then move, by 3.5 amu^½ Å in mass-weighted distance, and give 0.63 eV to phonons, so the emission peaks at 1.71 eV. Of that relaxation, 0.24 eV is the correction for the cell's size, mostly for the ions' polarisation beyond it. The motion and its forces are only those within the cell. By the forces that set off that motion, the phonons' mean energy is 22 meV, and so the Huang–Rhys factor is 28. That makes the band 0.28 eV wide at half its height in the cold, and 0.44 eV at 300 K. The two states' parabolas cross 1.2 eV up, which is the classical barrier to capture without light. Any error in HSE06's gap passes into these energies. Stiff modes rule the phonons' mean energy, so the Huang–Rhys factor is a lower bound. In our tests in GaN, this method's emission peaks were 0.15 to 0.9 eV too low.", "Much of the conduction-band bottom lies on Th, whose 5f levels r²SCAN+rVV10 misplaces, so the defect's levels are less sure than usual.", "By this method a hole also traps itself in the perfect crystal, by 0.19 eV, so no more than the rest of its depth binds it to the defect.", "These numbers aren't settled, and are only for information. Counted from the valence-band top, the runs put the level (+1/0) at 0.19 eV.", "With the Fermi level less than 1.46 eV below the conduction-band bottom its energy is below zero, so it would form until it had pushed the Fermi level back.", "This Y has no valence electron left to give once the defect's charge is −1, so at +1 the further holes are on the host's atoms. Only the nearest neighbours are listed, so longer bonds may be left out. Where Y has a partly filled d shell, its levels are less sure, since r²SCAN misplaces such a shell. HSE06 often makes so wide a gap too narrow, by a few tenths of an eV or, in the widest, by over 2 eV, so levels may lie further from one edge or both than is given, and one just inside the true gap may be missed. The edges' error also passes into the formation energies of charged states, and of those with a shallow or localised carrier."]}, "run_times": {"this_property": ["Our DFT code, r²SCAN single point, 2 runs (8 atoms): 8 s (36 k-points) and 12 s (168 k-points) on 4 vCPUs.", "Our DFT code, r²SCAN single point with band energies, 3 runs (8 atoms): from 12 s (36 k-points, bands at 30 k-points) to 15 s (36 k-points, bands at 108 k-points) on 4 vCPUs, summing to 40 s.", "Our DFT code, HSE06 single point with band energies (8 atoms, 48 k-points, bands at 4 k-points): 67 s on 16 vCPUs (Intel Xeon).", "Our DFT code, r²SCAN DFPT Γ-point phonons, permittivity and Born charges with their ground state (8 atoms, 60 k-points, further k-points of its own for the field's response): 36 s on 16 vCPUs (Intel Xeon).", "pydefect, finite-size charge corrections, 17 runs: 2 to 4 s each on 4 vCPUs (AMD EPYC), summing to 46 s.", "Its runs, timed or not, include those on the perfect crystal, and any on an element, but not those behind its hull of competing phases."]}}